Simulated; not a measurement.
{"formula": "UHCl6", "space_group": "P-1", "property": "band gap", "method": {"name": "HSE06, without phonons or spin–orbit coupling", "program": "dft", "known_error": "We have no test on such magnets, and in our tests on four magnetic dioxides of actinides HSE06 missed the measured gap by 0.3 eV on average."}, "notes": ["The least direct gap is taken within one spin.", "HSE06's band edges were sought on its k-mesh, at points where the ground state's bands lie at or near their edges, and where its own levels pointed to a narrower gap. So a place that symmetry doesn't fix is usually taken from those bands, and is only rough.", "Spin–orbit coupling, which is left out, splits a partly filled f shell, and may change this gap markedly.", "Coordinates of k are in the reciprocal axes of the conventional cell.", "The remaining notes are on the crystal's structure and ground state.", "A partly filled 5f shell has several states in r²SCAN, and a calculation can end in one that is up to 0.1 eV per atom above the lowest, with another gap and another ranking of the magnetic orders. In our tests against measurement, r²SCAN bound uranium's fluorides and chlorides too strongly, by 0.06 to 0.24 eV per atom, and most at its highest valences.", "The ground state's moments on uranium are the spins alone, without the orbital moments that spin–orbit coupling brings. The real moments on uranium, and their order, may be quite different, or they may vanish.", "r²SCAN puts the filled 5f levels of uranium too high and the empty ones too low, so the real gap may be much wider than r²SCAN's, as it was by 1.5 to 2 eV in our tests of three dioxides.", "r²SCAN+rVV10 can choose the wrong magnetic order, or give one to a crystal that really has none."], "caution": "The crystal's structure or ground state is in some doubt; see the notes after the results.", "structure": {"cell": {"a": 6.367, "b": 6.884, "c": 6.48, "alpha": 61.1, "beta": 59.66, "gamma": 63.94}, "sites": [["U", "1a", 0, 0, 0], ["H", "1c", 0, 0.5, 0], ["Cl", "2i", 0.0749, 0.7203, 0.7779], ["Cl", "2i", 0.2486, 0.2408, 0.5903], ["Cl", "2i", 0.3867, 0.7563, 0.0931]], "relaxed_in": "r²SCAN+rVV10", "starting_structure": "a calculated one from the Alexandria database"}, "values": {"band_gap_eV": 3.56, "gap_type": "indirect", "valence_top_at": "near k = (0.5, 0.33, 0)", "conduction_bottom_at": "zone-boundary point k = (0.5, 0.5, 0.5)", "least_direct_gap_eV": 3.6, "least_direct_gap_at": "near k = (0.5, 0.33, 0)", "band_gap_with_spin_orbit_eV": null}, "ground_state": {"method": "r²SCAN+rVV10", "program": "dft", "energy_above_hull_meV_per_atom": 14, "band_gap_eV": 1.5, "band_gap_with_spin_orbit_eV": 1.23, "magnetic_order": "ferromagnetic", "kind_of_order_is_decided_in_this_method": false}, "notes_on_the_results": {"notes": ["Both edges belong to the majority spin.", "HSE06 with spin–orbit coupling isn't set up here for magnets. The change that the coupling makes in r²SCAN+rVV10 would leave a gap of 3.30 eV, but what it does to this partly filled shell there needn't hold in HSE06.", "The remaining notes are on the crystal's structure and ground state.", "The magnetic order is undecided, since the lowest states are too close to rank with confidence."]}, "run_times": {"this_property": ["HSE06 single point with band energies, 2 runs (8 atoms, 48 k-points, bands at 6 k-points, spin-polarised): 3.4 to 3.9 min each on 16 vCPUs (Intel Xeon).", "PBEsol+U single point, 2 runs (8 atoms, 12 k-points, spin-polarised): 8 to 9 s each on 4 vCPUs (Intel Xeon).", "PBEsol+U search for the lowest filling of the orbitals (8 atoms, 12 k-points, spin-polarised, light settings): 49 s on 4 vCPUs (Intel Xeon).", "Together these used 2.0 vCPU-hours."]}}